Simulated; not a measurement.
{"material": "amorphous Al₆₀Si₄₀ oxynitride with 27% N", "nominal_atomic_percent": {"Al": 24.02, "N": 16.19, "O": 43.77, "Si": 16.01}, "how_its_cells_were_made": "The learned potential PET-MAD-S 1.6 cooled 6 melts of about 100 atoms (starting temperature 3900 to 4100 K) at 86 to 91 K/ps, with its pressure corrected to DFT's, to 45% of their starting temperature, and then to 300 K in a few ps. VASP, in r²SCAN+rVV10 without spin, then relaxed each glass's atoms and volume at 0 K. Springs kept the hot anions from pairing. So fast a quench leaves more disorder than a real glass has, and the composition may really crystallise or unmix.", "cells": 6, "density": {"method": "The volume that VASP's r²SCAN+rVV10 gave after the learned potential's quench.", "known_error": "It was 4% from the measured density (root mean square) in 45 oxide glasses and dense films.", "g_per_cm3": 2.94}, "thermal_conductivity": {"method": "Calculated by the harmonic theory of Allen and Feldman, in r²SCAN+rVV10 without spin, by our plane-wave PAW DFT code. That relaxed each cell's atoms again at its volume, to 0.003 eV/Å, and found its force constants by perturbation theory, at 500 eV and Γ. They were interpolated to 4×4×4 wavevectors, with the long-ranged forces of the Born charges. A mode's diffusivity sums its couplings to the others by the heat flux, and we gave that sum's delta function a Gaussian's standard deviation of 1.5 to 1.6 meV, which is four spacings of the lower half of the modes. The modes have Bose–Einstein statistics, and the structure is frozen at every temperature. Anharmonicity, the long free paths of sound waves, any electrons' heat and a film's interfaces are left out.", "known_error": "It usually reads low, and it failed its check on films. For about 55 bulk oxide glasses at room temperature, it gave a median 0.8 of the measured value, and 0.65 to 1.1 for eight in ten. About a quarter of those were measured as diffusivities, which we multiplied by our own heat capacities. For 19 oxide and nitride films the median was 0.8 too, but that range was 0.5 to 1.6, and it predicted the changes between one laboratory's films no better than assuming none. In–Zn and In–Ga–Zn oxides read 0.45 to 0.75, and no oxide of Hf or Zr could be checked. Other temperatures are nearly unchecked, and the cold values can be much lower still, as Si₃N₄'s was at 100 K.", "numerical_tests": "In tests on three to fourteen oxide cells each, other k-points, a higher cutoff or HSE06 moved the value at 300 K by under 2%. Twice the atoms moved Al₂O₃'s by 2%, and SiO₂'s by −1 ± 8%. VASP's force constants, with our own sum, agreed within 3% in two cells.", "cautions": ["Some of these results are doubtful; see the notes after them."], "at_300_k_w_per_m_k": 1.28, "its_standard_error_over_the_cells": 0.03, "by_cell_at_300_k_w_per_m_k": {"1": 1.32, "2": 1.22, "3": 1.24, "4": 1.42, "5": 1.23, "6": 1.23}, "thermal_diffusivity_at_300_k_mm2_per_s": 0.578, "by_temperature_w_per_m_k": {"100 K": 0.5, "150 K": 0.784, "200 K": 1.0, "250 K": 1.16, "300 K": 1.28, "400 K": 1.43, "500 K": 1.52, "600 K": 1.58}, "notes_on_the_results": {"cautions": ["In cells 3 and 4, halving or doubling the Gaussian changes the value at 100 K by 11%."]}}, "minimum_thermal_conductivity": {"method": "Cahill and Pohl's formula, for comparison, with the speeds of sound from Voigt's averages of VASP's r²SCAN+rVV10 elastic constants. For those a learned potential proposed how the ions follow a strain.", "known_error": "For about 75 oxides and nitrides, the value at 300 K was a median 1.0 times the measured one, and 0.7 to 1.6 for eight in ten. Such cells' Young's moduli average about a fifth under the measured ones, so the speeds are probably a tenth low.", "longitudinal_and_transverse_speeds_km_per_s": [8.12, 4.57], "at_300_k_w_per_m_k": 1.4, "at_high_temperature_w_per_m_k": 1.9}, "thermodynamics": {"method": "Our harmonic sums over the same r²SCAN+rVV10 modes of our DFT code, at constant volume.", "known_error": "They weren't checked against measurements. They leave out anharmonicity, expansion, the glass transition and the configurational entropy.", "heat_capacity_j_per_g_k": {"100 K": 0.214, "150 K": 0.379, "200 K": 0.526, "250 K": 0.65, "300 K": 0.751, "400 K": 0.898, "500 K": 0.992, "600 K": 1.05}, "vibrational_entropy_at_300_k_j_per_k_and_mole_of_atoms": 12.5, "zero_point_energy_mev_per_atom": 98.6}, "vibrations": {"method": "Our sums over the same harmonic r²SCAN+rVV10 modes and Allen–Feldman diffusivities of our DFT code, with the cells pooled. A participation ratio is 1 where all atoms share a mode's energy equally.", "known_error": "They weren't checked against measurements. In four cells of various glasses, VASP's wavenumbers agreed within about 5 cm⁻¹ (root mean square). So small a cell describes the lowest band poorly, and overstates a localised mode's participation ratio.", "columns": ["per cent of the modes", "their mean diffusivity in mm²/s", "per cent of the conductivity at 300 K", "their mean participation ratio at Γ", "per cent of the infrared intensity at Γ, by the Born charges of every cell"], "by_wavenumber_per_cm": {"0 to 100": [2.2, 1.438, 8.8, 0.32, 0.4], "100 to 200": [9.9, 0.804, 21.6, 0.47, 1.3], "200 to 300": [13.6, 0.681, 23.3, 0.48, 2.9], "300 to 400": [14.2, 0.59, 19.0, 0.48, 6.2], "400 to 500": [11.7, 0.509, 11.6, 0.48, 9.1], "500 to 600": [10.2, 0.411, 6.9, 0.41, 9.5], "600 to 700": [9.3, 0.309, 3.9, 0.35, 12.0], "700 to 800": [8.5, 0.241, 2.2, 0.29, 17.2], "800 to 900": [7.1, 0.216, 1.3, 0.19, 15.4], "900 to 1000": [6.0, 0.216, 0.8, 0.15, 11.9], "1000 to 1100": [4.4, 0.198, 0.4, 0.1, 8.0], "1100 to 1200": [2.7, 0.191, 0.2, 0.06, 5.6], "1200 to 1300": [0.3, 0.047, 0.0, 0.03, 0.5]}}, "dielectric_response": {"method": "Perturbation theory in r²SCAN+rVV10 by our DFT code, on a shifted 2×2×2 mesh, with the ions' part from the harmonic modes at Γ. One soft mode can dominate that part in a cell, so these are medians over every cell.", "known_error": "These weren't themselves checked against measurements. In 356 oxide cells both constants were a median 2% above those of a method in VASP, whose static constant erred by about 25% against measured oxides. That one was 1.6 to 1.8 times too high for five of nine films with much La or Zr, and only 0.4 to 0.6 of the four highest measured constants, those of Nb₂O₅, SrTa₂O₆, LaLuO₃ and a bismuth borate.", "electronic_dielectric_constant": 3.0, "static_dielectric_constant": 7.92, "mean_born_charges_e": {"Al": 2.75, "N": -2.17, "O": -1.86, "Si": 3.14}}, "run_times": ["r²SCAN+rVV10 relaxation, perturbation theory with a field and Allen–Feldman sums in our DFT code, 6 runs (100 to 102 atoms): 242 to 413 s each on 16 vCPUs (AMD EPYC)."]}